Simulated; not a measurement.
{"title": "the first reaction of F₂ near the Si–O back bond of (*O)₂(*SiF)SiF, on Si(100)-(2×1), with one F on each dimer atom", "sort": "an etchant's first reaction at a bond", "process": "chemical etching, by neutral molecules or atoms in a vacuum, with no ions, light or solvent", "equation": "the surface + F₂(g) → F (on a further Si46 and a further Si51) + F (on a further Si46), with the surface's Si46–Si51 parted", "notation": "A star marks an atom that is bound to the rest of the solid, a dot a dangling bond, and (g) one molecule or atom in the gas.", "surface": "Si(100)-(2×1), with one F on each dimer atom. An O atom was put into each of two of the reacting atom's bonds to the solid.", "molecules": ["F₂, fluorine"], "method": {"slab": "The slab was cut from the bulk crystal, with 7 atomic layers and an H-capped back. The lowest 2 layers and their H are held. For this record DFT relaxed all but the 32 held atoms of the slab's 82 (Si₅₆H₁₆O₂F₈), in a periodic cell of 10.87 by 10.87 Å at 90° (1.18 nm²) that is 27.5 Å high. The cell's sides and the held atoms' places were set beforehand, with our DFT code, another plane-wave PAW code.", "dft": "Plane-wave PAW DFT in VASP 6.6.1, with a cutoff of 500 eV, a 2×2 mesh of k-points shifted from Γ by 0.5 and 0.5 of a step, Gaussian smearing of 0.01 eV and a dipole correction. Each gas is one molecule in a box, at the same cutoff. The PAW datasets are VASP's F_GW_new, H_GW, O_GW_new and Si, whose projectors are applied in real space on slabs. Structures were converged on r²SCAN+rVV10's own forces, to 0.03 eV/Å unless a doubt says otherwise, by our optimiser, in which a learned potential only chooses the next point. Each energy is then a single point from a fresh start, with its total moment held at a whole number. Where a closed shell on a slab had orbitals that polarise easily, or a narrow gap, a start with opposed moments was tried too, and a triplet if that won, if the gap was narrow or, in r²SCAN+rVV10, if one atom had filled and empty levels close together. A molecule with a small gap was tried at other total moments. Other methods began from r²SCAN+rVV10's moments, and on a slab kept an open shell's total. The lowest state is given, and that search can miss a lower one. The values in HSE06-D3(BJ), rev-vdW-DF2 and RPBE are such single points on r²SCAN+rVV10's structures, and not those methods' own minima or saddles. RPBE has no dispersion term, so can put a state that dispersion binds, as it does a large adsorbed molecule, far too high. Short launches in RPBE start each run, seed its spins, and print the charges of r²SCAN+rVV10's orbitals, which they then hold still. Their energies and forces, of which VASP can warn, aren't used. HSE06's exact exchange is on VASP's coarser grid (PRECFOCK = Fast), which by an estimate puts about 1% of such cases off by 0.02 to 0.05 eV, or over 10% of a small value.", "search": "Paths were searched with the potential PET-MAD (PET-MAD-S 1.6, learned from r²SCAN without spin), with D3(BJ) added. From 5 choices of reacting atoms it relaxed 108 poses with the bonds half made, tried to climb from 21 of them to saddles, and drove the bonds from 10 other starts, and found 9 paths, repeats included. The choices were of these sorts: end on; side on. 4 of the lowest paths were then tried in DFT. The record gives one that runs downhill from the gas if there is one, and otherwise the lowest, preferring those without side reactions. Each saddle has a negative curvature in DFT, and was followed down on both sides. A lower path, or another reaction altogether, may exist. Any barrier between the gas and the path's start wasn't searched for in DFT. Beside those counts, a second search from 40 new starts, with another learned potential, offered DFT no further path. Paths that begin after some other reaction were refused.", "zero_point_terms": "They are harmonic, from the vibrations of 7 atoms at and around the reacting bonds, with all the others held. DFT's are from central differences of 0.03 Å, which soften the turning of an X–H, so that a free H₂'s or HF's reads up to about 200i cm⁻¹. "}, "known_errors": ["Where 17 saddles from the same search were set against experiments, mostly for small molecules on silicon and metals, r²SCAN+rVV10's energy from the gas was off by 0.38 eV on average (70% of their mean size), and too low in 16. Against seven measured activation energies of eliminations from silanes, halodisilanes and germanes in the gas, r²SCAN+rVV10 with zero-point terms was off by 0.18 eV on average (8%), and missed our mark on the changes between like reactions (0.28 eV off, or about 100% of their mean size). On those molecules ωB97M-V (7%) and CCSD(T) (5%) met our marks. The highest step of one atom's removal didn't predict the measured activation energies of eight whole etches of Si and SiO₂, and missed our mark. Three of those, all by halogens or their atoms, had a stage for which no path to a stable product was found, and the other five were off by 0.8 eV on average (about 80%). These checks, and any counts of repeated searches, are from calculations in our DFT code, another code. The quickest 26 of 28 steps that were searched afresh in both codes had the same sort of outcome, though in one a search found only a part of the path. Their r²SCAN+rVV10 barriers and other energies differed by a mean 0.018 eV (under 2%), and by at most 0.05 eV but for two reaction energies (0.13 and 0.28 eV), whose searches probably found different products. The other 2 weren't compared.", "In a random 44 steps with a whole barrier, a harder search from another seed moved that by a mean 0.04 eV (3%), and lowered no highest saddle by over 0.05 eV, but in two it found only a barrier 0.3 or 0.5 eV (5 or 48%) higher. Of eight with a partial or stray path, it lowered one by 1.05 eV (75% of those barriers' mean). Of 11 with no barrier, it gave a saddle in one. ", "Energies are electronic ones, extrapolated to no smearing, with no zero-point, thermal or entropy terms and no spin–orbit coupling. They hold for this slab and coverage, and the slab's size wasn't varied for this case.", "Only this bond was searched, so the etchant may react more easily at another. "], "doubts": ["Some of these results are doubtful; see the notes after them."], "reacting_bonds": {"mechanism_searched": "A search for the cleavage of just this bond found no path from the whole etchant and surface. So this one asked only for one F–F bond's parting beside it, and the equation tells what followed.", "how_the_search_began": "end on", "bonds_to_break": ["F83–F84"], "pairs_that_the_search_drew_together": ["Si49–F83"]}, "outcome": "One saddle was found on the path.", "values": [{"quantity": "barrier", "definition": "The energy of the saddle less that of the path's start.", "eV": {"r²SCAN+rVV10": 0.03, "HSE06-D3(BJ)": 0.04, "rev-vdW-DF2": 0.05, "RPBE": 0.09}, "agreement": "The slab's 3 methods with dispersion span 0.02 eV.", "zero_point_term_to_add_eV": {"r²SCAN+rVV10": -0.01}}, {"quantity": "saddle's energy from the gas", "definition": "The energy of the saddle less that of the reactants apart. It's negative where the saddle lies below the gas's level.", "eV": {"r²SCAN+rVV10": -0.15, "HSE06-D3(BJ)": -0.01, "rev-vdW-DF2": -0.09, "RPBE": 0.21}, "agreement": "The slab's 3 methods with dispersion agree on the sign, and span 0.14 eV, or 93% of r²SCAN+rVV10's value. RPBE, without dispersion, has the opposite sign to r²SCAN+rVV10.", "zero_point_term_to_add_eV": {"r²SCAN+rVV10": 0.01}}, {"quantity": "reverse barrier", "definition": "The energy of the saddle less that of the path's end.", "eV": {"r²SCAN+rVV10": 5.87, "HSE06-D3(BJ)": 5.66, "rev-vdW-DF2": 5.58, "RPBE": 5.08}, "agreement": "The slab's 3 methods with dispersion span 0.29 eV, or 5% of r²SCAN+rVV10's value.", "zero_point_term_to_add_eV": {"r²SCAN+rVV10": -0.05}}, {"quantity": "largest rise", "definition": "Each method's own largest rise from one state to a later one, between the reactants and the products, among the states that it calculated. In r²SCAN+rVV10 it's from the path's start to the saddle.", "eV": {"r²SCAN+rVV10": 0.03, "HSE06-D3(BJ)": 0.04, "rev-vdW-DF2": 0.05, "RPBE": 0.21}, "agreement": "The slab's 3 methods with dispersion span 0.02 eV.", "zero_point_term_to_add_eV": {"r²SCAN+rVV10": -0.01}}, {"quantity": "adsorption energy", "definition": "The energy of the path's start less that of the reactants apart. It's negative where the gas binds, before it reacts. Only places near the reacting sites were searched.", "eV": {"r²SCAN+rVV10": -0.18, "HSE06-D3(BJ)": -0.05, "rev-vdW-DF2": -0.14, "RPBE": 0.12}, "agreement": "The slab's 3 methods with dispersion agree on the sign, and span 0.13 eV, or 72% of r²SCAN+rVV10's value. RPBE, without dispersion, has the opposite sign to r²SCAN+rVV10.", "zero_point_term_to_add_eV": {"r²SCAN+rVV10": 0.02}}, {"quantity": "reaction energy", "definition": "The energy of the path's end less that of the reactants apart. It's negative where the step releases energy. The product is the minimum in which this path ends, and may not be the lowest.", "eV": {"r²SCAN+rVV10": -6.02, "HSE06-D3(BJ)": -5.68, "rev-vdW-DF2": -5.67, "RPBE": -4.87}, "agreement": "The slab's 3 methods with dispersion agree on the sign, and span 0.35 eV, or 6% of r²SCAN+rVV10's value. RPBE, without dispersion, has the same sign as r²SCAN+rVV10.", "zero_point_term_to_add_eV": {"r²SCAN+rVV10": 0.06}}], "rate_constants": {"about": "log₁₀ of rates in s⁻¹ over one saddle at one site, by harmonic transition-state theory. Each takes its method's energies, and r²SCAN+rVV10's quantum vibrations of the atoms that the zero-point terms cover, with those under 50 cm⁻¹ raised to that. The spread is that of the methods with dispersion. It isn't the whole error, since tunnelling, other paths, anharmonic motion and the other atoms' entropy are left out. None is given where a barrier is too low for the theory, or from a molecule that the method binds by under 3kT. They haven't been checked against measurements, and aren't rates of growth or etching.", "tables": [{"of": "From the gas over the saddle. It's for a free site and an ideal gas at 1 Torr, and holds while adsorbed molecules mostly desorb again. None is given where they would mostly fill the site.", "rates": [{"celsius": 25, "log10_per_second": {"r²SCAN+rVV10": null, "HSE06-D3(BJ)": 3.0, "rev-vdW-DF2": 4.4, "RPBE": -0.7}}, {"celsius": 250, "log10_per_second": {"r²SCAN+rVV10": 4.6, "HSE06-D3(BJ)": 3.3, "rev-vdW-DF2": 4.1, "RPBE": 1.2}, "spread_in_decades": 1.3}, {"celsius": 600, "log10_per_second": {"r²SCAN+rVV10": 4.4, "HSE06-D3(BJ)": 3.6, "rev-vdW-DF2": 4.0, "RPBE": 2.3}, "spread_in_decades": 0.8}]}, {"of": "From the path's start over the saddle. The molecule can desorb instead, so this doesn't rank gases by how readily they react.", "rates": [{"celsius": 25, "log10_per_second": {"r²SCAN+rVV10": null, "HSE06-D3(BJ)": null, "rev-vdW-DF2": 11.6, "RPBE": null}}]}, {"of": "Backwards from the path's end over the saddle. ", "rates": [{"celsius": 25, "log10_per_second": {"r²SCAN+rVV10": -84.4, "HSE06-D3(BJ)": -80.9, "rev-vdW-DF2": -79.4, "RPBE": -70.9}, "spread_in_decades": 5.0}, {"celsius": 250, "log10_per_second": {"r²SCAN+rVV10": -41.7, "HSE06-D3(BJ)": -39.7, "rev-vdW-DF2": -38.9, "RPBE": -34.0}, "spread_in_decades": 2.8}, {"celsius": 600, "log10_per_second": {"r²SCAN+rVV10": -19.0, "HSE06-D3(BJ)": -17.8, "rev-vdW-DF2": -17.3, "RPBE": -14.4}, "spread_in_decades": 1.7}]}]}, "notes": ["In the potential, 7 of the 9 paths that were found reached the product with no saddle."], "states": {"about": "All of these are r²SCAN+rVV10's, unless a key names another method. An atom's number is its place in the cell, and a bonded neighbour is any atom within about 1.3 times the sum of the covalent radii, which at a saddle can be a mere contact. Energies count from the surface before the step, with any arriving gas far away. An imaginary wavenumber is from DFT's curvature along a direction that the optimiser's model gave, so its size is roughly a lower limit. A slab's gap and edges are those of the whole thin slab at its k-points, surface states and underside included, so they aren't the material's own. Those points omit Γ, so they can overstate even the slab's gap, and serve only to compare states. Where a molecule has no bound empty level, its LUMO is a state of its box. The dipole is the whole cell's, and is positive where its positive end is on top. Bader's charges are left out where their basins were doubtful, and on a slab with covalent bonds between like atoms, where their signs can mislead. Hirshfeld's are on another scale, and are usually several times smaller. ", "in_order": [{"state": "the surface before the step", "is": "a minimum", "bonded_neighbours_Å": {"Si49": "F73 1.57, O81 1.61, O82 1.62, Si52 2.39"}, "hirshfeld_charges_e": {"Si49": 0.46}, "gap_eV": {"r²SCAN+rVV10": 1.55, "HSE06-D3(BJ)": 2.03}, "band_edges_from_the_vacuum_eV": {"r²SCAN+rVV10": {"highest_filled": -6.79, "lowest_empty": -5.24}, "HSE06-D3(BJ)": {"highest_filled": -7.17, "lowest_empty": -5.15}}, "dipole_e_Å": -1.08}, {"state": "the arriving gas", "is": "a molecule of F₂", "lengths_Å": {"F83–F84": 1.4}, "bonded_neighbours_Å": {"F83": "F84 1.40", "F84": "F83 1.40"}, "hirshfeld_charges_e": {"F83": 0.0, "F84": 0.0}, "homo_lumo_gap_eV": {"r²SCAN+rVV10": 4.66, "HSE06-D3(BJ)": 7.13}}, {"state": "the path's start", "is": "a minimum", "energy_eV": -0.18, "lengths_Å": {"F83–F84": 1.41, "Si49–F83": 3.32}, "bonded_neighbours_Å": {"Si49": "F73 1.57, O81 1.62, O82 1.62, Si52 2.39", "F83": "F84 1.41", "F84": "F83 1.41"}, "hirshfeld_charges_e": {"Si49": 0.46, "F83": 0.02, "F84": 0.01}, "gap_eV": {"r²SCAN+rVV10": 1.17, "HSE06-D3(BJ)": 2.03}, "dipole_e_Å": -1.07}, {"state": "the saddle", "is": "a saddle", "energy_eV": -0.15, "lengths_Å": {"F83–F84": 1.41, "Si49–F83": 3.75}, "bonded_neighbours_Å": {"Si49": "F73 1.57, O82 1.61, O81 1.62, Si52 2.39", "F83": "F84 1.41", "F84": "F83 1.41"}, "hirshfeld_charges_e": {"Si49": 0.46, "F83": 0.03, "F84": 0.03}, "gap_eV": {"r²SCAN+rVV10": 0.84, "HSE06-D3(BJ)": 2.03}, "dipole_e_Å": -1.04}, {"state": "the path's end", "is": "a minimum", "energy_eV": -6.02, "lengths_Å": {"F83–F84": 2.32, "Si49–F83": 5.47}, "bonded_neighbours_Å": {"Si49": "F73 1.57, O82 1.60, O81 1.62, Si52 2.38", "F83": "Si51 1.70, Si46 1.88", "F84": "Si46 1.65"}, "hirshfeld_charges_e": {"Si49": 0.46, "F83": -0.06, "F84": -0.19}, "gap_eV": {"r²SCAN+rVV10": 1.48, "HSE06-D3(BJ)": 1.91}, "dipole_e_Å": -1.02, "other_bonds_since_the_reactants": "Si46–F83, Si46–F84 and Si51–F83 formed, and Si46–Si51 parted"}]}, "structures": {"about": "Positions in Å of the reacting groups and the atoms that hold them, with the vacuum along +z. The minima and saddles are r²SCAN+rVV10's. The slab is periodic in its plane, so two bonded atoms may be printed a cell apart.", "the path's start": "Si46 1.30 9.55 13.72; Si49 3.44 4.70 15.68; Si51 2.18 0.48 14.92; Si52 5.07 3.08 15.03; F73 3.41 4.77 17.25; O81 1.95 4.40 15.13; O82 3.71 6.17 15.07; F83 2.73 7.76 16.74; F84 2.35 8.54 17.85", "the saddle": "Si46 1.30 9.55 13.73; Si49 3.44 4.68 15.68; Si51 2.17 0.49 14.93; Si52 5.07 3.06 15.03; F73 3.43 4.80 17.24; O81 1.94 4.36 15.16; O82 3.71 6.12 15.02; F83 2.65 8.29 16.35; F84 2.57 8.51 17.73", "the path's end": "Si46 1.30 8.96 14.11; Si49 3.50 4.64 15.68; Si51 2.26 1.07 15.17; Si52 5.12 3.03 15.01; F73 3.44 4.75 17.25; O81 2.01 4.37 15.12; O82 3.87 6.06 15.04; F83 2.04 10.26 15.25; F84 1.97 7.94 15.23"}, "notes_on_the_results": {"doubts": ["By the path's end, Si46–Si51 parted too. The search didn't ask for that, and the energies include it.", "At the saddle none of the step's own bonds is clearly forming or breaking: each is either well beyond a bond's length or little changed by the unstable mode, in which F83 moves most. So it's either a very loose saddle or that of another motion on the way, such as a group's turning. Values that rest on it are this path's, and a better path may lie lower."]}, "run_times": ["relaxations with the learned potential PET-MAD and D3(BJ) (82 atoms): 79 s on 8 vCPUs (AMD EPYC).", "r²SCAN+rVV10 relaxation in VASP, with the learned potential PET-MAD choosing the steps (82 atoms): 546 s on 16 vCPUs (AMD EPYC).", "r²SCAN+rVV10 single point in VASP, after a rough start in RPBE, 8 runs (82 to 84 atoms): 217 to 868 s each on 32 vCPUs (AMD EPYC, Intel Xeon).", "search for the lowest product with the learned potential PET-MAD and D3(BJ), 2 runs (84 atoms): 258 to 333 s each on 16 vCPUs (AMD EPYC).", "search for the step's paths with the learned potential PET-MAD and D3(BJ), 2 runs (84 atoms): 1,572 to 3,917 s each on 16 vCPUs (AMD EPYC).", "starts for a second search with the learned potential PET-MAD and D3(BJ), 2 runs (84 atoms): 282 to 306 s each on 8 vCPUs (AMD EPYC).", "searches for saddles and their ends with a learned potential, and not DFT, 2 runs (84 atoms): 77 to 354 s each on one shared H100.", "r²SCAN+rVV10 relaxation in VASP, with the learned potential PET-MAD choosing the steps, 4 runs (82 to 84 atoms): 318 to 954 s each on 32 vCPUs (AMD EPYC, Intel Xeon).", "r²SCAN+rVV10 relaxation of a molecule in VASP, with the learned potential PET-MAD choosing the steps (2 atoms): 123 s on 8 vCPUs (AMD EPYC).", "r²SCAN+rVV10 single point of a molecule in VASP, after a rough start in RPBE (2 atoms): 95 s on 8 vCPUs (AMD EPYC).", "r²SCAN+rVV10 search for saddles and their ends in VASP, with the learned potential PET-MAD choosing the steps (84 atoms): 23,151 s on 32 vCPUs (Intel Xeon).", "rev-vdW-DF2 single point of a molecule in VASP, after a rough start in RPBE (2 atoms): 82 s on 8 vCPUs (AMD EPYC).", "RPBE single point of a molecule in VASP, after a rough start in RPBE (2 atoms): 48 s on 8 vCPUs (AMD EPYC).", "HSE06-D3(BJ) single point of a molecule in VASP, after a rough start in RPBE (2 atoms): 30 s on 8 vCPUs (AMD EPYC).", "rev-vdW-DF2 single point in VASP, after a rough start in RPBE, 4 runs (82 to 84 atoms): 265 to 413 s each on 16 vCPUs (AMD EPYC, Intel Xeon).", "RPBE single point in VASP, after a rough start in RPBE, 4 runs (82 to 84 atoms): 207 to 337 s each on 16 vCPUs (AMD EPYC, Intel Xeon).", "HSE06-D3(BJ) single point in VASP, after a rough start in RPBE, 4 runs (82 to 84 atoms): 981 to 1,321 s each on 32 vCPUs (AMD EPYC).", "r²SCAN+rVV10 force constants by finite differences in VASP, 4 runs (82 to 84 atoms): 2,949 to 9,058 s each on 32 vCPUs (AMD EPYC, Intel Xeon).", "r²SCAN+rVV10 force constants by finite differences in VASP (2 atoms): 323 s on 8 vCPUs (AMD EPYC).", "search for open lines to the bond with the learned potential PET-MAD and D3(BJ) (84 atoms): 478 s on 16 vCPUs (Intel Xeon)."]}